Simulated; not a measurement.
{"formula": "Sr3CoScO6", "space_group": "R-3c", "property": "lattice thermal conductivity", "of": {"temperature_K": 300}, "method": {"name": "the phonons' Boltzmann equation with three-phonon, four-phonon and isotope scattering, and wave-like tunnelling between branches, on forces from r²SCAN+U", "program": "The DFT code, phono3py 4.13 and FourPhonon 1.3, with our own scripts for the force constants", "known_error": "In our test of r²SCAN near 300 K on 44 crystals that are bonded in three dimensions, it lay typically 13% above single crystals' measured values and 50% above polycrystals', and one in ten was off by a factor of 2."}, "notes": ["The crystal is taken as perfectly ordered, and any mixing of its elements on one kind of site, as in a solid solution, would usually lower the conductivity, and greatly if their masses differ widely.", "The conductivity is a mean over directions, for the perfect lattice as it is at 0 K, whether or not that survives to this temperature.", "The force constants were fitted to the forces in 64 randomly displaced supercells, with Born charges found by perturbation theory with r²SCAN+U.", "The strongest bonds set the cubic forces' share, which says little of a loosely held atom.", "The carriers' medians are weighted by the heat that each mode carries, and that of the free path needn't be the product of the other two. These medians follow whichever modes still carry the heat, so more scattering can raise them.", "The carriers' speed along a direction is only its part that way, and the figures that name no direction are of the mean.", "Branches are counted from the lowest at each wavevector.", "The phonons' mesh has 375 wavevectors, and a listed mode's share of the heat is that of all its equivalent wavevectors together. The modes nearest Γ also stand for the longer waves that the mesh misses, so their shares, and those of the lowest frequencies, depend on the mesh.", "Tunnelling between branches is in the conductivity, and is left out of the shares of the heat and of the medians.", "Wavevectors q are in the reciprocal axes of the conventional cell.", "The remaining notes are on the crystal's structure and ground state.", "In a compound of low-spin Fe, Co or Ni without moments, the gap in r²SCAN+U can be too wide as well as too narrow."], "values": {"conductivity_W_per_m_K": 9.1, "conductivity_by_axis_W_per_m_K": {"a": 6.7, "b": 6.7, "c": 14}, "isotopically_pure_conductivity_W_per_m_K": 9.1, "conductivity_in_100_nm_grains_W_per_m_K": 6.5, "conductivity_by_axis_within_one_100_nm_grain_W_per_m_K": {"a": 4.3, "b": 4.3, "c": 11}, "frequency_below_which_heat_is_carried_in_100_nm_grains_cm-1": {"50%": 123, "90%": 334}, "percent_of_heat_by_the_lowest_three_branches_in_100_nm_grains": 46, "lattice_thermal_diffusivity_mm2_per_s": 3.6, "isochoric_heat_capacity_MJ_per_m3_K": 2.55, "heat_carriers": {"median_free_path_nm": 23, "median_speed_km_per_s": 3.6, "median_lifetime_ps": 7.1, "percent_of_heat_capacity_that_carries_half_the_heat": 1.6}, "heat_carriers_along_the_best_direction": {"median_speed_km_per_s": 3.0, "median_lifetime_ps": 4.5, "percent_of_heat_capacity_that_carries_half_the_heat": 2.1}, "heat_carriers_along_the_worst_direction": {"median_speed_km_per_s": 2.7, "median_lifetime_ps": 9.8, "percent_of_heat_capacity_that_carries_half_the_heat": 0.46}, "frequency_below_which_heat_is_carried_cm-1": {"50%": 93, "90%": 321}, "percent_of_heat_by_frequency_cm-1": {"0 to 50": 20, "50 to 100": 35, "100 to 150": 13, "150 to 200": 9, "200 to 250": 5, "250 to 300": 7, "300 to 350": 6, "350 to 400": 2, "over 400": 3}, "percent_of_heat_by_branch": {"1": 18, "2": 21, "3": 21, "4": 2, "5": 1, "6": 0, "7 to 66": 37}, "modes_that_carry_the_most_heat": [{"branch": 3, "at": "q = (1/5, 0, 0)", "equivalent_wavevectors": 6, "frequency_cm-1": 52, "speed_km_per_s": 6.4, "lifetime_ps": 26, "percent_of_heat": 5.5}, {"branch": 2, "at": "q = (1/5, 0, 0)", "equivalent_wavevectors": 6, "frequency_cm-1": 30, "speed_km_per_s": 3.7, "lifetime_ps": 47, "percent_of_heat": 3.4}, {"branch": 1, "at": "q = (1/5, 0, 0)", "equivalent_wavevectors": 6, "frequency_cm-1": 29, "speed_km_per_s": 3.6, "lifetime_ps": 41, "percent_of_heat": 2.8}, {"branch": 3, "at": "q = (0, 0, 1/5)", "equivalent_wavevectors": 2, "frequency_cm-1": 47, "speed_km_per_s": 7.2, "lifetime_ps": 36, "percent_of_heat": 2.6}, {"branch": 3, "at": "q = (1/5, 0, 1/5)", "equivalent_wavevectors": 6, "frequency_cm-1": 66, "speed_km_per_s": 6.2, "lifetime_ps": 14, "percent_of_heat": 2.3}, {"branch": 2, "at": "q = (1/5, 0, 1/5)", "equivalent_wavevectors": 6, "frequency_cm-1": 43, "speed_km_per_s": 4.1, "lifetime_ps": 31, "percent_of_heat": 2.2}, {"branch": 3, "at": "q = (0, 1/5, 1/5)", "equivalent_wavevectors": 6, "frequency_cm-1": 64, "speed_km_per_s": 6.1, "lifetime_ps": 14, "percent_of_heat": 2.2}, {"branch": 2, "at": "q = (0, 1/5, 1/5)", "equivalent_wavevectors": 6, "frequency_cm-1": 44, "speed_km_per_s": 4.1, "lifetime_ps": 31, "percent_of_heat": 2.2}], "heat_capacity_weighted_anharmonic_linewidth_percent_of_frequency": 1.3, "cubic_forces_at_classical_thermal_displacements_percent_of_harmonic": 13, "four_phonon_percent_of_heat_carrying_phonons_scattering": 4, "tunnelling_percent_of_conductivity": 6}, "structure": {"cell": {"a": 9.62, "c": 10.743}, "sites": [["Sr", "18e", 0.3685, 0, 0.25], ["Co", "6b", 0, 0, 0], ["Sc", "6a", 0, 0, 0.25], ["O", "36f", 0.02, 0.1687, 0.3869]], "relaxed_in": "r²SCAN+U (U = 2.3 eV on Co)", "starting_structure": "a guess, made by putting other elements into another crystal's structure, and relaxing or resizing it with learned potentials"}, "ground_state": {"method": "r²SCAN+U", "program": "dft", "energy_above_hull_meV_per_atom": 0, "magnetic_order": "none"}, "notes_on_the_results": {"notes": ["The conductivity would be 5% higher without four-phonon scattering, and unchanged in the relaxation-time approximation.", "Our own correction for the longest sound waves, which phono3py's mesh samples poorly, gives 11% of the conductivity.", "The grains' walls are taken to scatter every phonon. The conductivity in grains includes 0.53 W/(m K) of tunnelling, which was calculated again with the walls' scattering added to the modes' widths. The values by axis within one grain include tunnelling.", "Tunnelling isn't calculated again for the mean values without four-phonon scattering and with one isotope of each element, but is held at 0.53 W/(m K).", "By the fitted force constants, the lowest optical mode at Γ is 121 cm⁻¹, with 98% of its kinetic energy on Sr; and the lowest mode of the waves that double the cell, at q = (1/2, 0, 1/2), is 85 cm⁻¹, moving the atoms mostly perpendicular to c, with 67% of its kinetic energy on Sr and 16% on O. A mode can be low because its atoms are heavy, so these shares needn't show which atom is held most loosely.", "A separate calculation of its harmonic spectrum, by frozen waves, found no imaginary mode at its own wavevectors."]}, "run_times": {"this_property": ["Drawing of randomly displaced supercells: 3 s on 4 vCPUs (Intel Xeon).", "r²SCAN+U single point, 56 runs: from 9 s (66 atoms, 2×2×2 k-mesh) to 43 s (110 atoms, 2×2×2 k-mesh) on 16 vCPUs (AMD EPYC), summing to 16 min.", "r²SCAN+U single point, 12 runs (66 atoms, 4 k-points): 23 to 27 s each on 4 vCPUs (AMD EPYC), summing to 5.0 min.", "r²SCAN+U DFPT permittivity and Born charges with their ground state (22 atoms, 54 k-points, further k-points of its own for the field's response): 31 s on 16 vCPUs (AMD EPYC).", "phono3py and FourPhonon, phonon Boltzmann transport with three-phonon scattering and randomly sampled four-phonon processes, after a fit of force constants to given forces (22 atoms, 375 three-phonon q-points): 6.2 min on 16 vCPUs (AMD EPYC).", "Together these used 6.4 vCPU-hours."]}}